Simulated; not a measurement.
{"formula": "Cu2PuBr8", "space_group": "C2/m", "property": "effective masses", "method": {"name": "r²SCAN+rVV10 without spin–orbit coupling or phonons, as the bare bands' conductivity masses, averaged over each edge's carriers at 300 K", "program": "The DFT code and BoltzTraP2 26.3.1"}, "notes": ["A carrier's mass is the harmonic mean over directions.", "The distance to the next band is the least at one k-point, among the states within 0.1 eV of the edge.", "A density-of-states mass is that of one band with both spins which would hold as many carriers.", "The moments are held in their order, which a real crystal may have lost at 300 K. Another order, even of nearly the same energy, can halve or double a heavy mass.", "Values are capped at 50 mₑ. A heavier mass is only rough, and the interpolation's noise can make it far too light.", "In reality an actinide's 5f bands are much changed by spin–orbit coupling and by correlation, which are left out, so the figures for any edge that is made of them are only a rough guide.", "Coordinates of k are in the reciprocal axes of the conventional cell.", "The remaining notes are on the crystal's structure and ground state.", "r²SCAN binds monovalent Cu in halides too weakly against divalent Cu and the metal, by 0.3 to 0.5 eV for each Cu atom in our tests against measurement. So it makes the real CuCl, CuBr and CuI unstable, and halides with less Cu too stable.", "A partly filled 5f shell has several states in r²SCAN, and a calculation can end in one that is up to 0.1 eV per atom above the lowest, with another gap and another ranking of the magnetic orders.", "r²SCAN puts the filled 5f levels of plutonium too high and the empty ones too low, so the real gap may be much wider than r²SCAN's, as it was by 1.5 to 2 eV in our tests of three dioxides.", "r²SCAN+rVV10 can choose the wrong magnetic order, or give one to a crystal that really has none."], "caution": "Some of these results are doubtful; see the notes after them.", "values": {"electron_mass_mₑ": 7.9, "electron_masses_by_direction_mₑ": {"at 15° from the normal to the bc plane": 4.0, "at 15° from c": 8.7, "along b": "over 50"}, "electron_mass_within_layers_mₑ": 5.5, "electron_density_of_states_mass_mₑ": 6.5, "effective_density_of_conduction_states_at_300_K_per_cm3": 4.1e+20, "conduction_bottom_at": "zone-boundary point k = (0, 0, 0.5)", "distance_to_the_next_conduction_band_of_its_spin_eV": 0.04, "distance_to_the_conduction_bottom_of_the_other_spin_eV": 0.5, "hole_mass_mₑ": 4.3, "hole_masses_by_direction_mₑ": {"at 5° from a": 2.4, "along b": 4.9, "at 5° from the normal to the ab plane": 16}, "hole_mass_within_layers_mₑ": 4.1, "hole_density_of_states_mass_mₑ": 3.8, "effective_density_of_valence_states_at_300_K_per_cm3": 1.9e+20, "valence_top_at": "near k = (0.07, 0, −0.26)", "distance_to_the_next_valence_band_of_its_spin_eV": 0.07, "distance_to_the_valence_top_of_the_other_spin_eV": 0.1}, "structure": {"cell": {"a": 10.897, "b": 10.337, "c": 6.305, "beta": 104.54}, "sites": [["Cu", "4i", 0.1936, 0, 0.6616], ["Pu", "2a", 0, 0, 0], ["Br", "4i", 0.2371, 0, 0.3151], ["Br", "4i", 0.4207, 0, 0.8185], ["Br", "8j", 0.1035, 0.1877, 0.786]], "relaxed_in": "r²SCAN+rVV10", "starting_structure": "a calculated one from the Alexandria database"}, "ground_state": {"method": "r²SCAN+rVV10", "program": "dft", "energy_above_hull_meV_per_atom": 94, "magnetic_order": "ferromagnetic", "kind_of_order_is_decided_in_this_method": false}, "notes_on_the_results": {"notes": ["Electrons, whose edge lies at the zone-boundary point k = (0, 0, 0.5): 3.97 mₑ at 15° from the normal to the bc plane, 8.66 at 15° from c and 74 along b, with a harmonic mean of 7.88. Within the layers the mass runs from 3.97 mₑ at 15° from the normal to the bc plane to 8.66 at 15° from c, with a harmonic mean of 5.45. Their density-of-states mass, that of one band with both spins which would hold as many carriers as all their valleys do, is 6.45 mₑ. At the edge's own wavevector, the next band of its spin lies 0.21 eV higher. Among the states within 0.1 eV of the edge, that vertical distance falls to about 0.04 eV. The other spin's edge lies about 0.50 eV higher.", "HSE06 puts the valence top at Γ, so the holes' masses may differ from these.", "The gap of these bands, 0.47 eV, is well under HSE06's, 1.33, so their edges may be other states than the real ones, or have other shapes.", "The remaining notes are on the crystal's structure and ground state.", "The ground state's moments on plutonium are the spins alone, without the orbital moments that spin–orbit coupling brings. The real moments on plutonium, and their order, may be quite different, or they may vanish.", "The magnetic order is undecided, since the lowest states are too close to rank with confidence."], "on_the_method": {"known_error": "We have no test on magnets or on bands as narrow as its electrons' and holes', whose masses depend strongly on the functional, and whose real carriers often hop as small polarons."}}, "run_times": {"this_property": ["r²SCAN+rVV10 single point with band energies, 6 runs (11 atoms, 120 k-points, spin-polarised): from 56 s (bands at 1 k-point) to 1.9 min (bands at 320 k-points) on 16 vCPUs, summing to 7.9 min.", "BoltzTraP2, band interpolation and Boltzmann transport (11 atoms, 15 bands, 494 irreducible k-points): 8 s on 4 vCPUs (Intel Xeon).", "Together these used 2.1 vCPU-hours."]}}